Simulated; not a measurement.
{"formula": "In3GaO6", "space_group": "R-3", "property": "quasiparticle band gap", "method": {"name": "G₀W₀ from r²SCAN, without phonons or spin–orbit coupling, but for the values that name the coupling", "program": "dft", "known_error": "In our tests on 25 oxides such as SnO₂, CaO and LaAlO₃, G₀W₀ from r²SCAN missed 12 measured band gaps by 0.4 eV on average, either way, and lay 0.3 above 13 edges of absorption."}, "notes": ["For the gap with spin–orbit coupling, each band edge is moved as the coupling moves it in r²SCAN.", "Excitons absorb light below this gap: by some tens of meV in a covalent semiconductor, by up to several tenths of an eV in an oxide, and by 1 to 4 eV where molecular ions or separate groups, such as NO₂⁻ or VO₄³⁻, hold them.", "The DFT code gives the quasiparticle levels, and our own scripts extrapolate them in plane waves and k-points and interpolate them onto a denser mesh of k-points.", "Coordinates of k are in the reciprocal axes of the conventional cell."], "caution": "Some of these results are doubtful; see the notes after them.", "structure": {"cell": {"a": 8.94, "c": 10.578}, "sites": [["In", "18f", 0.0426, 0.2667, 0.2067], ["Ga", "3a", 0, 0, 0], ["Ga", "3b", 0, 0, 0.5], ["O", "18f", 0.0241, 0.2036, 0.4026], ["O", "18f", 0.0268, 0.185, 0.883]], "relaxed_in": "r²SCAN", "starting_structure": "a calculated one from the Alexandria database"}, "values": {"band_gap_eV": 3.3, "gap_type": "indirect", "valence_top_at": "zone-boundary point k = (0.5, 0, 0.5)", "conduction_bottom_at": "Γ", "least_direct_gap_eV": 3.41, "least_direct_gap_at": "Γ", "numerical_error_eV": 0.08, "quasiparticle_weight_at_valence_top": 0.77, "quasiparticle_weight_at_conduction_bottom": 0.84, "gap_between_the_same_states_in_r²SCAN_eV": 2.04, "gap_between_the_same_states_with_bare_exchange_eV": 10.7, "band_gap_with_spin_orbit_eV": 3.3, "least_direct_gap_with_spin_orbit_eV": 3.41}, "ground_state": {"method": "r²SCAN", "program": "dft", "energy_above_hull_meV_per_atom": 20, "band_gap_eV": 2.03, "magnetic_order": "none"}, "notes_on_the_results": {"notes": ["In r²SCAN the valence-band top is at the zone-boundary point k = (0.5, 0.5, 0), where G₀W₀'s band is too near its own top to tell which is higher.", "On 32 k-points, with the screening and the empty bands cut off at 100 eV, G₀W₀'s gap is an unconverged 2.87 eV. Extrapolating the mesh, from 16 and 32 points, changes that by 0.00 eV. Extrapolating the basis, by runs with harder PAW files and cutoffs of up to 260 eV on a coarser mesh, and by a remainder that is fitted to higher cutoffs in small cells, changes it by +0.42 eV. The numerical error is about ±0.08 eV, mostly from the basis.", "Spin–orbit coupling changes r²SCAN's gap by under 0.02 eV."]}, "run_times": {"this_property": ["G₀W₀@r²SCAN quasiparticle energies with their ground state, 3 runs (20 atoms): from 10 s (4 k-points, 642 bands, 100 eV screening cutoff) to 26 s (16 k-points, 642 bands, 100 eV screening cutoff) on 4 vCPUs (AMD EPYC), summing to 57 s.", "G₀W₀@r²SCAN quasiparticle energies with their ground state, 3 runs (20 atoms): from 14 s (4 k-points, 1,295 bands, 165 eV screening cutoff) to 27 s (4 k-points, 2,443 bands, 260 eV screening cutoff) on 16 vCPUs (AMD EPYC), summing to 56 s.", "r²SCAN single point with band energies (20 atoms, 54 k-points, bands at 6 k-points): 13 s on 4 vCPUs (Intel Xeon Platinum 8259CL).", "r²SCAN+SOC single point with band energies (20 atoms, 54 k-points, with a search for the band edges over many further k-points): 10 s on 16 vCPUs (AMD EPYC).", "Together these used 22 vCPU-minutes."]}}